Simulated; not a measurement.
{"formula": "Ca2MgAg3", "space_group": "P6_3/mmc", "property": "optical response and colour of a metal", "method": {"name": "r²SCAN", "program": "dft", "known_error": "In our tests on 21 metals, its reflectance near 633 nm missed the measured one by 4 percentage points in the median, but by 19 to 28 in copper, TiN and AuAl₂, and in an earlier test by 38 in VN."}, "notes": ["The spectrum is that of independent particles, without local fields or spin–orbit coupling. The free electrons' damping isn't calculated, but taken as 0.1 eV. The transitions between bands are smeared by 0.1 eV, and their lifetimes, which would smooth peaks and dips, are left out.", "A reflectance is a flat surface's at normal incidence, and the colour is that of its mirror reflection in daylight. They and ε are means over polarisations. The film is free-standing and has that mean ε, and the sunlight is AM1.5G. The sphere is far smaller than the wavelength, and a value for a range is a mean over photon energy.", "r²SCAN puts the filled d bands of Ag too high, so any transitions from them begin too low, in a true metal by some tenths of an eV.", "The lowest plasmon is taken as the first energy at which ε₁ rises through zero with an ε₂ under 2, or under 5 if that zero is sharp. The strongest peak of energy loss can lie far higher."], "values": {"unscreened_plasma_energy_of_free_electrons_eV": 4.8, "least_unscreened_plasma_energy_over_polarisations_eV": 4.72, "polarisation_of_plasmon_and_onset": "none, as they are those of the mean ε", "lowest_plasmon_eV": 4.03, "interband_onset_eV": null, "width_of_clear_window_above_plasmon_eV": 0.0, "reflectance_percent": {"450 nm": 76, "550 nm": 81, "633 nm": 84, "650 nm": 85}, "permittivity_at_633_nm": {"ε1": -15, "ε2": 5.7}, "interband_ε2": {"0.5 eV": 126, "0.75 eV": 57, "1 eV": 29, "1.25 eV": 17, "1.5 eV": 13, "2 eV": 5.0, "3 eV": 2.0, "5 eV": 4.6}, "plasmonic_quality_−ε1/ε2_at_633_nm": 2.6, "colour_CIELAB": {"L*": 92, "a*": 1, "b*": 4, "C*": 4}, "sunlight_absorbed_by_an_opaque_piece_percent": 18, "daylight_through_a_10_nm_film_percent": 50, "width_of_hyperbolic_range_eV": 0.0, "absorption_of_a_small_sphere_in_water_um2_per_um3": {"400 to 700 nm": 42, "700 to 1350 nm": 2.5}, "mean_interband_ε2_from_800_to_2500_nm": 40}, "structure": {"cell": {"a": 5.914, "c": 9.03}, "sites": [["Ca", "4f", "1/3", "2/3", 0.0596], ["Mg", "2a", 0, 0, 0], ["Ag", "6h", 0.83, 0.66, 0.25]], "relaxed_in": "r²SCAN", "starting_structure": "a calculated one from the Materials Project"}, "ground_state": {"method": "r²SCAN", "program": "dft", "energy_above_hull_meV_per_atom": 26, "magnetic_order": "none"}, "notes_on_the_results": {"notes": ["The free electrons' plasma energy is 4.80 eV (4.7 across c and 5.0 along c). With the transitions between bands, the lowest plasmon lies at 4.03 eV, where the mean ε₁ rises through zero and ε₂, with the free electrons' part, is 1.7. By axis, the lowest plasmons are: 4.08 eV across c and 3.94 eV along c.", "Up to 8 eV, the mean ε₂ of the transitions between bands has a local peak of 4.8 at 4.9 eV. It is already over 1 at 0.3 eV, the lowest energy that is looked at, so no onset is given. It is over 1 at the plasmon, so no clear window, in which it would stay under 1, opens there.", "Between 0.5 and 5 eV, a small sphere of it in water absorbs with its most prominent peak at 3.21 eV, where its cross-section for each volume is 200 μm² per μm³ and ε is −3.2 + 1.6i for the polarisation that absorbs most. The sphere's plasmon needs ε₁ near −3.5 and a small ε₂.", "From 5.13 eV to 5.56 eV, ε₁ is negative for one polarisation and positive for another, and that is the widest of several such stretches. But to count as hyperbolic it has to be larger in size than ε₂ in both, and no such range is 0.05 eV wide. Within that stretch it comes nearest at 5.39 eV, where ε is −0.45 + 4.3i across c and 0.45 + 4.3i along c."]}, "run_times": {"this_property": ["r²SCAN single point with independent-particle optics (12 atoms, 320 k-points, 185 bands, k·p interpolation between the k-points): 2.1 min on 4 vCPUs (AMD EPYC)."]}}